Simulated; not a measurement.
{"formula": "GaAlAs2", "space_group": "P-4m2", "property": "a dopant's or impurity's charge states, levels and formation energy", "of": {"defect": "Er on Al's site"}, "series": ["Guests on Al's site in GaAlAs2 (P-4m2)", "Er on Al's site in different crystals"], "results": {"r²SCAN": {"method": {"name": "r²SCAN supercell at one k-point, searched from several starting structures in PBEsol, corrected for its size, and set against HSE06's band edges, with the energies of the states that are stable or nearly so from a larger supercell of 96 atoms at four k-points, with the 4f electrons of Er held in the core, as many as Er³⁺ has", "program": "VASP 6.6.1 for the supercells and the alignment of the band edges, and our DFT code for the host's permittivities, gap in HSE06 and competing phases, with our own scripts for the search, the relaxations and the size correction", "known_error": "As it's run here, against 16 measured levels of s and p elements on a site (12 in Si or Ge), this method was 0.09 eV off on average, or 7% of the gap (34% at worst), where guessing mid-gap is 31% off. That passed our mark. It gave no value for 2 more. The tests of the method as it's run here weren't blind: the calculation, and our rules for which values count, were refined after results on those cases had been seen, though nothing was fitted to them. Any level at which the 4f shell of Er gains or loses an electron is missing, and so is any charge that needs one. Formation energies were checked only for 8 interstitial 3d metals in Si, and were 0.43 eV (16%) from measured ones on average, and mostly too low.", "formation_energies": "They are VASP's, all raised by 0.05 eV, which is our DFT code's difference from it on single points at a charge of 0, each with its own elements. That is because VASP's PAW files here are lighter."}, "values": {"host_band_gap_in_HSE06_eV": 1.85, "stable_charges": [0], "transition_levels": [], "formation_energy_with_fermi_level_at_valence_band_top_eV": {"0": 2.12, "-1": 4.56}, "formation_energy_with_fermi_level_in_mid_gap_eV": 2.12, "growth_for_these_energies": {"favours_the_defect": "most", "chemical_potentials_from_elements_at_0_K_eV": {"Er": -2.62, "Al": -0.34}, "in_equilibrium_with": ["solid AlAs from the Materials Project", "solid ErAs from the Materials Project"]}}, "bader_charges": {"method": "Bader's partition of r²SCAN's density in our DFT code, on VASP's structures and spins, in units of e. They are usually much smaller than formal charges.", "by_the_cell's_charge": {"0": {"guest": 1.7, "atom_that_it_replaces": 2.11, "nearest_neighbours": [{"element": "As", "count": 4, "mean_charge": -1.37, "in_the_perfect_crystal": -1.45}]}}}, "second_code": {"method": "Our DFT code repeated the stable states in r²SCAN as single points on VASP's structures and spins, with its own PAW files and its own energies of the elements. It then searched each for a lower electronic state, with the spin free and the atoms held. The structures, the band edges, any change in a larger supercell and any hydrogen-like estimate are taken from the first calculation, so those aren't checked.", "formation_energy_from_the_elements_in_mid_gap": {"VASP_eV": -0.2, "dft_eV": -0.15, "difference_as_percent": 26.1}, "search_by_charge": {"0": "It found no state more than 0.05 eV lower."}}}, "HSE06": {"method": {"name": "HSE06 supercell at one k-point, with the atoms relaxed from where r²SCAN left them after a search in PBEsol, and corrected for its size, with r²SCAN's changes of energy in a larger supercell of 96 atoms at four k-points, with the 4f electrons of Er held in the core, as many as Er³⁺ has", "program": "Our DFT code, after the semilocal runs in VASP 6.6.1, with our own scripts for the search, the relaxations and the size correction", "known_error": "As it's run here, against 18 measured levels of s and p elements on a site (13 in Si or Ge), this method was 0.08 eV off on average, or 9% of the gap (36% at worst), and mostly too high, where guessing mid-gap is 32% off. That passed our mark. The tests of the method as it's run here weren't blind: the calculation, and our rules for which values count, were refined after results on those cases had been seen, though nothing was fitted to them. Any level at which the 4f shell of Er gains or loses an electron is missing, and so is any charge that needs one."}, "values": {"host_band_gap_eV": 1.85, "stable_charges": [0], "transition_levels": []}}, "DD-RSH-CAM": {"method": {"name": "DD-RSH-CAM supercell at one k-point, with the atoms relaxed from where r²SCAN left them after a search in PBEsol, and corrected for its size, with r²SCAN's changes of energy in a larger supercell of 96 atoms at four k-points, with the 4f electrons of Er held in the core, as many as Er³⁺ has", "program": "Our DFT code, after the semilocal runs in VASP 6.6.1, with our own scripts for the search, the relaxations and the size correction", "known_error": "As it's run here, against 16 measured levels of s and p elements on a site (13 in Si or Ge), this method was 0.10 eV off on average, or 10% of the gap (42% at worst), and mostly too high, where guessing mid-gap is 31% off. That passed our mark. It gave no value for 2 more. The tests of the method as it's run here weren't blind: the calculation, and our rules for which values count, were refined after results on those cases had been seen, though nothing was fitted to them. Any level at which the 4f shell of Er gains or loses an electron is missing, and so is any charge that needs one."}, "values": {"host_band_gap_eV": 2.01, "stable_charges": [0], "transition_levels": []}}}, "agreement": "The functionals r²SCAN, HSE06 and DD-RSH-CAM agree that this defect stays neutral, with no donor or acceptor level. These results aren't independent: the hybrids start from r²SCAN's structures and spins, or from each other's, and try no other charge, and r²SCAN takes HSE06's band edges.", "formation_energy_from_the_elements_in_mid_gap": {"about": "The guest comes from its element at 0 K, and any atom that it replaces returns to its own, so no compound limits their chemical potentials. The Fermi level is in the middle of HSE06's gap, and each method has its own lowest charge there. The elements have r²SCAN's structures and magnetic orders in each method, but for weak moments and moves worth under 0.05 eV, and any change that r²SCAN found in a larger supercell is added in each. Unless it's noted otherwise, the r²SCAN and rev-vdW-DF2 values are VASP's, shifted by our DFT code's difference from it on single points in r²SCAN. The HSE06 value comes from the same code and supercells as its levels, with no dispersion forces. The rev-vdW-DF2 value comes from single points in VASP on r²SCAN's structures and spins, at each charge within 0.5 eV of the lowest in r²SCAN. HSE06's and rev-vdW-DF2's formation energies haven't been checked against measurements. The 4f electrons of Er are held in the core, in the metal too, which may move all these values alike by some tenths of an eV.", "r²SCAN": {"program": "VASP, shifted towards our DFT code", "charge": 0, "energy_eV": -0.15}, "HSE06": {"program": "our DFT code", "charge": 0, "energy_eV": -0.05, "by_charge_with_fermi_level_at_valence_band_top_eV": {"0": -0.05}}, "rev-vdW-DF2": {"program": "VASP, shifted towards our DFT code", "charge": 0, "energy_eV": 0.25}, "agreement": {"on_the_sign": "they disagree", "spread_eV": 0.4, "spread_as_percent_of_the_mean_size": 267}}, "explaining_quantities": {"about": "These are for the first supercell, and the charges that came out stable, except those whose energy is only an estimate. Each functional relaxes from the last one's structure, and stops once it's predicted to gain under 8 meV more (16 in r²SCAN, after its first step), so distances may be a few hundredths of an Å off its own minimum, or still the last one's. One k-point can split bonds that should be equal, by as much as 6% for a soft centre in a narrow gap, and so a splitting of that size doesn't show a real distortion. A guest's move off its site may be false too. Orbitals are Kohn–Sham ones at the supercell's one k-point, which misses the band edges, and count from that functional's own valence-band top with no correction for the cell's charge, so they aren't transition levels. The nearest atoms needn't all be bonded.", "host_band_edges_on_r²SCAN's_structure_with_the_mean_potentials_aligned": {"r²SCAN": {"valence_band_top_eV": 0.0, "conduction_band_bottom_eV": 1.45}, "HSE06": {"valence_band_top_eV": -0.2, "conduction_band_bottom_eV": 1.65}}, "host_static_permittivity_in_r²SCAN_principal_values": [11.8, 11.8, 11.8], "r²SCAN": {"moments_and_shares": "within VASP's atomic spheres", "nearest_atoms_of_the_replaced_atom_Å": {"As": [2.45, 2.45, 2.46, 2.45]}, "by_charge": {"0": {"no_atom_moved_in_this_functional": true, "nearest_atoms_Å": {"As": [2.68, 2.68, 2.69, 2.69]}, "guest_off_its_site_Å": 0.03, "largest_move_of_a_host_atom_Å": 0.25, "the_cell's_moment_μB": 0, "highest_filled_orbital": {"eV": -0.18, "percent_on_the_guest": 7}, "lowest_empty_orbital": {"eV": 1.97, "percent_on_the_guest": 26}}}}, "HSE06": {"moments_and_shares": "Hirshfeld's and Voronoi's, in our DFT code", "nearest_atoms_of_the_replaced_atom_Å": {"As": [2.45, 2.45, 2.46, 2.45]}, "by_charge": {"0": {"nearest_atoms_Å": {"As": [2.71, 2.71, 2.72, 2.72]}, "guest_off_its_site_Å": 0.02, "largest_move_of_a_host_atom_Å": 0.28, "the_cell's_moment_μB": 0, "highest_filled_orbital": {"eV": -0.21, "percent_on_the_guest": 3}, "lowest_empty_orbital": {"eV": 2.35, "percent_on_the_guest": 10}}}}, "DD-RSH-CAM": {"moments_and_shares": "Hirshfeld's and Voronoi's, in our DFT code", "nearest_atoms_of_the_replaced_atom_Å": {"As": [2.45, 2.45, 2.45, 2.45]}, "by_charge": {"0": {"nearest_atoms_Å": {"As": [2.7, 2.7, 2.71, 2.71]}, "guest_off_its_site_Å": 0.03, "largest_move_of_a_host_atom_Å": 0.28, "the_cell's_moment_μB": 0, "highest_filled_orbital": {"eV": -0.21, "percent_on_the_guest": 3}, "lowest_empty_orbital": {"eV": 2.42, "percent_on_the_guest": 10}}}}}, "structure": {"host": {"relaxed_in": "r²SCAN", "relaxed_by": "our DFT code", "cell": {"a": 4.014, "c": 5.669}, "sites": [["Ga", "1a", 0, 0, 0], ["Al", "1c", 0.5, 0.5, 0.5], ["As", "2g", 0, 0.5, 0.2507]], "starting_structure": "an ordered model of a disordered alloy, made by putting other elements into a structure from the Materials Project or the Crystallography Open Database and relaxing it with the learned potential PET-OMat"}, "defect_in_r²SCAN": {"supercell_vectors_Å": [[-4.014, -8.028, -5.669], [4.014, -8.028, 5.669], [-8.028, 4.014, 5.669]], "the_16_nearest_atoms_from_the_guest_by_charge_Å": {"0": [["As", -0.01, -2.19, 1.54], ["As", 0.01, 2.19, 1.55], ["As", -2.18, -0.02, -1.57], ["As", 2.18, -0.01, -1.58], ["Al", -0.01, 4.02, -0.03], ["Al", 0.02, -4.03, -0.02], ["Al", 4.04, 0.01, -0.01], ["Al", -4.06, -0.02, -0.06], ["Ga", 2.04, -2.05, 2.86], ["Ga", -2.04, 2.04, 2.86], ["Ga", 2.05, 2.06, 2.87], ["Ga", -2.05, -2.05, 2.88], ["Ga", -2.05, 2.02, -2.91], ["Ga", 2.03, 2.02, -2.92], ["Ga", 2.04, -2.05, -2.91], ["Ga", -2.06, -2.04, -2.92]]}}}, "notes": {"on all the methods": ["Charges from +2 to −4 were calculated, in a supercell of 48 atoms whose images lie 10.6 Å apart. There, at one mean-value k-point, away from Γ, VASP relaxed 32 defect structures with PBEsol, and then, with r²SCAN, the best at each charge that the defect held. A relaxation stops, often at its first step in the second functional, once it is predicted to gain under 4 meV more in the first or 8 meV in the second (16 after its first step), and that gain is counted. One that runs out of steps may have up to 50 meV left. The size correction (after Kumagai and Oba) uses a static permittivity of 11.8. Of the structures in PBEsol, 4 began from random distortions, at a charge of 0. Where PBEsol left other forms near the best there, the lowest few were relaxed in r²SCAN too. That stage found no clearly lower state that is counted.", "The 4f electrons of Er are held in the core, so any band edge, level or trapping that they would bring is left out.", "An electron that might trap itself beside it wasn't sought.", "Only the nearest neighbours are listed, so longer bonds may be left out.", "Every value leaves out spin–orbit coupling, which in r²SCAN narrows the host's gap by 0.10 eV (7%).", "The host was relaxed with its symmetry kept. On a coarser k-mesh that both codes took, VASP's gap with the supercell's PAW files differs from our DFT code's in HSE06 by −0.003 eV (−0.2%), and in DD-RSH-CAM by −0.003 eV (−0.2%).", "DD-RSH-CAM's share of exact exchange comes from the electronic permittivity in r²SCAN, and wasn't made self-consistent. Fitted to the screening in the random-phase approximation on r²SCAN's bands, its inverse range is 1.20 Å⁻¹.", "The search can still miss a lower structure. In 91 settled defects of a random sample, twelve further random starting structures at each charge that they held lowered the least energy at some Fermi level by over 0.1 eV in 11, in r²SCAN's first supercell. The median of those falls was 0.4 eV (17% of the gap), and the largest 1.9 eV. Counting unstable charges too, 27 of 424 states fell by over 0.1 eV. This record's values include no such further random structures.", "To scale any error here, 0.1 eV is 5.4% of this crystal's gap in HSE06. The tests and other runs of ours that the methods' notes cite mostly used earlier builds of the programs."], "on r²SCAN": ["Aligned by the mean electrostatic potential, HSE06's valence-band top lies 0.20 eV below r²SCAN's, and its conduction-band bottom 0.19 eV above r²SCAN's, whose gap is 1.45 eV with the supercell's settings. Unless it is said below, a deep level stays put while those edges move, so its depth changes by that edge's shift.", "With r²SCAN, VASP also relaxed the states that are stable or nearly so in a larger supercell, of 96 atoms whose images lie 13.9 Å apart, and corrected them likewise. That changed their energies by +0.04 eV at 0. In that cell they and the perfect crystal were last relaxed with four k-points in place of one, which by itself changed their energies by up to 0.01 eV. The results include those changes, while the structures are the first cell's. Any other charge takes the change of the nearest one that was repeated. Counting from the valence-band top, the first cell alone gave no level in the gap.", "The defect is neutral at every Fermi level, with no level in the gap.", "At a charge of 0, it has 4 As at 2.68 Å, where Al had 4 As at 2.45 Å.", "These energies put the crystal 4 meV per atom above its competing phases of other formulas, which is within the functional's error, so it is taken as level with them, which narrows the chemical potentials' range or fixes them.", "With the Fermi level at the valence-band top, the formation energy is 7.24 eV at a charge of −2, 10.15 eV at −3 and 13.30 eV at −4. By these runs those charges are never stable, and in a larger cell the defect may not keep them.", "At a charge of −1, where it isn't stable, the last carriers may be the band's own, which only so small a cell holds near the defect.", "The chemical potentials rest on energies at 0 K in r²SCAN, by our DFT code, of the elements, the host and any competing phases, each relaxed within its symmetry and searched for lower magnetic states in small cells. Those phases were picked from lists of known and predicted crystals by earlier calculations and learned potentials' estimates, so one may have been missed. Unmeasured cells that seem to be only the host with a little of the guest weren't counted.", "The formation energy depends only on the difference between the two chemical potentials, and other pairs may give the same.", "In our DFT code's runs too the 4f electrons of Er were held in the core, which can put a potential that is counted from the metal some tenths of an eV off."], "on HSE06": ["Our DFT code then relaxed the perfect cell and five of the defect's structures in HSE06, on the same lattice. The perfect cell's atoms hardly moved. The valence-band top and the gap of 1.85 eV are HSE06's by our DFT code for the crystal's own cell, whose atoms were relaxed likewise, but on a k-mesh and with its symmetry kept. That hardly changed the gap.", "At each structure's end our DFT code searched for a lower electronic state, with the net spin free. The atoms were held in that search, so it can miss a state that is lower only once they have moved. For the states that count it found none more than 0.03 eV lower.", "With r²SCAN, VASP also relaxed the states that are stable or nearly so in a larger supercell, of 96 atoms whose images lie 13.9 Å apart, and corrected them likewise. That changed their energies by +0.04 eV at 0. In that cell they and the perfect crystal were last relaxed with four k-points in place of one, which by itself changed their energies by up to 0.01 eV. HSE06 wasn't run in that cell, and its energies at those charges are given the same changes. Any other charge takes the change of the nearest one that was repeated.", "The defect is neutral at every Fermi level, with no level found in the gap. No positive state was found to be stable in the gap. No negative state was found to be stable in the gap (though the crossing (0/−1) lies only 0.46 eV inside the conduction band).", "Counting from the valence-band top, the study from r²SCAN's energies, in the same gap, has no level in the gap.", "At a charge of 0, it has 4 As at 2.71 Å, where Al had 4 As at 2.45 Å.", "The defect's own relaxation in HSE06 gained 0.01 eV at 0, 0.01 eV at −1, 0.00 eV at −2, 0.00 eV at −3 and 0.01 eV at −4."], "on DD-RSH-CAM": ["Our DFT code then relaxed the perfect cell and five of the defect's structures in DD-RSH-CAM, on the same lattice. The perfect cell's atoms moved by up to 0.01 Å, which gained 0.01 eV, and the defect's structures were given the same moves beforehand. The valence-band top and the gap of 2.01 eV are DD-RSH-CAM's by our DFT code for the crystal's own cell, whose atoms were relaxed likewise, but on a k-mesh and with its symmetry kept. That narrowed the gap by 0.01 eV. DD-RSH-CAM's share of exact exchange falls from 100% at short range to 10% at long range, which is the inverse of the crystal's electronic permittivity, and is half way between at 0.4 Å.", "At each structure's end our DFT code searched for a lower electronic state, with the net spin free. The atoms were held in that search, so it can miss a state that is lower only once they have moved. For the states that count it found none more than 0.03 eV lower.", "With r²SCAN, VASP also relaxed the states that are stable or nearly so in a larger supercell, of 96 atoms whose images lie 13.9 Å apart, and corrected them likewise. That changed their energies by +0.04 eV at 0. In that cell they and the perfect crystal were last relaxed with four k-points in place of one, which by itself changed their energies by up to 0.01 eV. DD-RSH-CAM wasn't run in that cell, and its energies at those charges are given the same changes. Any other charge takes the change of the nearest one that was repeated.", "The defect is neutral at every Fermi level, with no level found in the gap. No positive state was found to be stable in the gap. No negative state was found to be stable in the gap (though the crossing (0/−1) lies only 0.30 eV inside the conduction band).", "Counting from the valence-band top, the study from r²SCAN's energies, in HSE06's gap of 1.8 eV, has no level in the gap.", "At a charge of 0, it has 4 As at 2.70 Å, where Al had 4 As at 2.45 Å.", "The defect's own relaxation in DD-RSH-CAM gained 0.01 eV at 0, 0.02 eV at −1, 0.01 eV at −2, 0.01 eV at −3 and 0.02 eV at −4."]}, "run_times": ["HSE06 single point, with a search for lower states, in our DFT code (48 atoms): 297 s on 8 vCPUs (AMD EPYC).", "HSE06 relaxation, with a search for lower states, in our DFT code, 6 runs (48 atoms): 174 to 464 s each on 8 vCPUs (AMD EPYC, Intel Xeon).", "HSE06 band edges of the host in our DFT code, 2 runs (4 atoms): 9 to 18 s each on 16 vCPUs (Intel Xeon).", "HSE06 relaxation of the host's own cell in our DFT code (4 atoms): 9 s on 8 vCPUs (AMD EPYC).", "DD-RSH-CAM single point, with a search for lower states, in our DFT code (48 atoms): 403 s on 8 vCPUs (AMD EPYC).", "DD-RSH-CAM relaxation, with a search for lower states, in our DFT code, 6 runs (48 atoms): 286 to 954 s each on 8 vCPUs (AMD EPYC, Intel Xeon).", "DD-RSH-CAM band edges of the host in our DFT code, 2 runs (4 atoms): 12 to 18 s each on 16 vCPUs (Intel Xeon).", "DD-RSH-CAM relaxation of the host's own cell in our DFT code (4 atoms): 11 s on 8 vCPUs (AMD EPYC).", "HSE06 single point of a reference in our DFT code, 2 runs (1 to 2 atoms): 11 to 21 s each on 8 vCPUs (AMD EPYC).", "r²SCAN single point, with a search for lower states, in our DFT code, 2 runs (48 atoms): 42 to 53 s each on 8 vCPUs (AMD EPYC, Intel Xeon).", "r²SCAN single point of a reference in our DFT code, 2 runs (1 to 2 atoms): 3 to 5 s each on 8 vCPUs (AMD EPYC)."]}